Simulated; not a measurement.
{"formula": "Ca4MgZn2", "space_group": "R-3m", "property": "optical response and colour of a metal", "method": {"name": "r²SCAN", "program": "dft", "known_error": "In our tests on 21 metals, its reflectance near 633 nm missed the measured one by 4 percentage points in the median, but by 19 to 28 in copper, TiN and AuAl₂, and in an earlier test by 38 in VN."}, "notes": ["The spectrum is that of independent particles, without local fields or spin–orbit coupling. The free electrons' damping isn't calculated, but taken as 0.1 eV. The transitions between bands are smeared by 0.1 eV, and their lifetimes, which would smooth peaks and dips, are left out.", "A reflectance is a flat surface's at normal incidence, and the colour is that of its mirror reflection in daylight. They and ε are means over polarisations. The film is free-standing and has that mean ε, and the sunlight is AM1.5G. The sphere is far smaller than the wavelength, and a value for a range is a mean over photon energy.", "The lowest plasmon is taken as the first energy at which ε₁ rises through zero with an ε₂ under 2, or under 5 if that zero is sharp. The strongest peak of energy loss can lie far higher. Over 8 eV ε₁ often grazes zero, so the plasmon can be many eV wide, and another zero could have counted. Its energy hasn't been tested against measurement."], "structure": {"cell": {"a": 5.315, "c": 25.147}, "sites": [["Ca", "6c", 0, 0, 0.1302], ["Ca", "6c", 0, 0, 0.3838], ["Mg", "3a", 0, 0, 0], ["Zn", "6c", 0, 0, 0.2577]], "relaxed_in": "r²SCAN", "starting_structure": "a calculated one from the Alexandria database"}, "values": {"unscreened_plasma_energy_of_free_electrons_eV": 2.94, "least_unscreened_plasma_energy_over_polarisations_eV": 2.8, "polarisation_of_plasmon_and_onset": "along c", "lowest_plasmon_eV": 10.32, "interband_onset_eV": null, "reflectance_percent": {"450 nm": 50, "550 nm": 50, "633 nm": 60, "650 nm": 63}, "permittivity_at_633_nm": {"ε1": -5.9, "ε2": 6.3}, "interband_ε2": {"0.5 eV": 128, "0.75 eV": 46, "1 eV": 25, "1.25 eV": 17, "1.5 eV": 10, "2 eV": 6.1, "3 eV": 6.0, "5 eV": 2.8}, "plasmonic_quality_−ε1/ε2_at_633_nm": 0.94, "colour_CIELAB": {"L*": 77, "a*": 4, "b*": 2, "C*": 5}, "sunlight_absorbed_by_an_opaque_piece_percent": 33, "daylight_through_a_10_nm_film_percent": 49, "width_of_hyperbolic_range_eV": 0.0, "absorption_of_a_small_sphere_in_water_um2_per_um3": {"400 to 700 nm": 37, "700 to 1350 nm": 6.1}, "mean_interband_ε2_from_800_to_2500_nm": 36}, "ground_state": {"method": "r²SCAN", "program": "dft", "energy_above_hull_meV_per_atom": 68, "magnetic_order": "none"}, "notes_on_the_results": {"notes": ["The free electrons' plasma energy is 2.94 eV (2.8 across c and 3.2 along c). The plasmon is given for light polarised along c, where the crystal conducts best. With the transitions between bands, the lowest plasmon lies at 10.32 eV, where that polarisation's ε₁ rises through zero and ε₂, with the free electrons' part, is 0.29.", "Up to 8 eV, the mean ε₂ of the transitions between bands has a local peak of 7.7 at 2.5 eV. For light polarised along c, the ε₂ of the transitions between bands is already over 1 at 0.3 eV, the lowest energy that is looked at, so no onset is given. A clear window, in which it stays under 1 just above the plasmon, is looked for only where the plasmon lies under 5 eV.", "At 633 nm, by axis, ε is −4.4 + 5.9i across c and −8.8 + 7.1i along c. Depending on the polarisation, it reflects 55% across c and 69% along c, a contrast of 14 points.", "The absorption of a small sphere of it in water has no strong, clear peak between 0.5 and 5 eV, but rises to 115 μm² per μm³ by 5 eV. The sphere's plasmon needs ε₁ near −3.5 and a small ε₂."]}, "run_times": {"this_property": ["r²SCAN single point with independent-particle optics (7 atoms, 320 k-points, 114 bands, k·p interpolation between the k-points): 63 s on 4 vCPUs (AMD EPYC)."]}}